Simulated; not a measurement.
{"film": "amorphous In–Ga–Zn oxide (In:Ga:Zn = 4:2:3)", "defect": "one added H", "series": "Added H atoms in amorphous In–Ga–Zn oxide (In:Ga:Zn = 4:2:3), from site to site", "method": "Plane-wave PAW DFT in our DFT code, at the one k-point (¼, ¼, ¼) and at the film's own fixed lattice. r²SCAN found the structures, with the middle of a smooth cutoff at 330 eV in the searches and then at 540 eV. HSE06, DD-PBE0 and HISS are single points at those structures, at 510 eV. DD-PBE0 has 1/ε∞ = 0.267 of exact exchange, by the film's calculated ε∞, and HISS is a double range-separated hybrid. An even number of electrons was relaxed without spin, and then tested for a lower magnetic state in r²SCAN, but in the hybrids only at saddles with a narrow gap. \"HSE06, relaxed\" is no single point, but has each structure converged again in HSE06. At each charge DFT relaxed starting structures about the site, and for a full shell that stayed there a learned potential proposed more. The lowest form at the site was taken, which needn't be the lowest in the cell. Where hops were searched, it then settled, step by step, into any lower minimum that it reaches with its electrons kept, either over less than 0.2 eV or, if that minimum is no hop away, by a way no higher than its lowest hop. Values are for the settled form unless they say otherwise. H was searched throughout one sphere, of radius 3.5 Å about an O, so its forms lie at different places. At +1 it's a hydroxyl. At −1 it was searched as H⁻ on metal, and separately as a hydroxyl beside two electrons that metals trap within 4.2 Å of the H, and a level takes the lower of those in each method unless it says otherwise. That second search mostly began by drawing two metals together as the O between them made way. It had no learned potential, hops or settling, so how fast its form arises is unknown, and charge 0 wasn't started from it. A hop moves an O or H by over 1.5 Å to another site, or changes what an H is bonded to. It keeps any trapped electrons at every minimum and saddle on its way, and in r²SCAN has a barrier back of at least 0.15 eV. Its barrier is r²SCAN's highest saddle over the start, with no zero-point energy or correction for images. Where it has several, those within 0.1 eV of that one were tested too, and some lower ones, as where its prefactor is large. Its rate adds the waiting time over any of them that lengthens the wait by a quarter or more in some method. An untested one may still be the slowest. A rate is along that one way, and counts no time in any minimum but the start. A hop's end may fall further. A single hop may be undone, so these aren't the activation energies of diffusion. Climbing-image nudged elastic bands (NEBs) ran towards the likeliest neighbouring minima. A saddle was sought at each hump, and any that converged was relaxed down both sides, until saddles, or NEBs with no hump, joined the two ends, or a few rounds had run. The lowest hops found are given, with each sort of end in turn. Rates are from harmonic transition-state theory with quantum modes and no thermal expansion, times Skodje and Truhlar's tunnelling factor for a parabolic barrier. A prefactor is one saddle's rate divided by exp(−barrier/kT), so it includes the zero-point energy, which the barrier leaves out. Every method's rate has r²SCAN's prefactor, in which any other mode within 15 cm⁻¹ of zero counts as 15. The modes are the whole cell's, at the lower cutoff. Structures and charges are r²SCAN's. In, Ga and Zn count as bonded to O within 2.65, 2.35 and 2.5 Å, and to H within 2.45, 2.2 and 2.25. A bond to O is broken or made if it passes that by 0.15 Å on both sides. Coordinates are in Å from the O, the vacant site, the H or the middle of two H.", "film's_making": "The film is modelled by 6 cubic, periodic and stoichiometric cells of 168 atoms, with no surface and no hydrogen of their own. A learned potential cooled each from a melt, at 10 K/ps from 1,900 to 700 K, at no pressure. 2 more of this film's cells were dropped for beginning to crystallise. r²SCAN relaxed the cells to zero pressure, though a cube keeps a shear stress of about 1 GPa, and aged them: it put a vacancy (neutral, and +2) or a proton at each O, or a hydride beside each metal atom, relaxed, undid that and relaxed again, and kept any form that was over 0.04 eV lower with no O–O or metal–metal bond. A wider search can still find lower ones. A sputtered or ALD film isn't made so, and its structure may differ.", "known_errors": "At 34 sites r²SCAN's search was repeated with twice the effort and another seed. Of their 50 lowest barriers, 37 stayed within 0.05 eV. The rest moved by a median of 24%, and three several-fold, mostly as the defect began in another form. At the full cutoff and with opposite finite differences, 12 hops' r²SCAN prefactors moved by 0.08 of a decade (root mean square; 20%), but the harmonic approximation itself wasn't tested. Converged again in cells eight times as large, in r²SCAN at the lower cutoff, 61 barriers moved by 0.10 eV (root mean square; 12% of their mean), and most where the defect rearranges the film widely. Nine more had saddles whose filled level lay over r²SCAN's conduction edge or within 0.3 eV of it, and at least four of those ionised. Even with their electrons kept at the defect, the nine fell by 25% on average (17% in HSE06 at those structures), and two by over 75%. At the same structures, 31 r²SCAN barriers differed in VASP by 0.05 eV (root mean square; 6%). Against the RPA at the same structures, 36 barriers of defects with H were on average 12% lower in r²SCAN, and 7 to 8% in HSE06 and DD-PBE0, while HISS's scattered by 12%. For 24 of bare vacancies, the root mean square difference was 5% in HSE06 and DD-PBE0, 10% in r²SCAN and 14% in HISS. ", "lab_check": "We found no measurement of single hops in a film, or of H⁻'s, so only H⁺'s long-range diffusion was tested. For H⁺ in crystalline In₂O₃, HSE06's diffusivity at 450 °C was 6 times the measured one, within our bar of 30 times, but its activation energy was 44% (0.21 eV) too high, which misses our bar of 25%. In amorphous InGaZnO₄, HSE06's diffusivity (a geometric mean of eight cells) was off from four measured ones by a factor of 12 (from the logarithms' root mean square), within the bar of 30, being about 12 times too low at 100 °C and 19 times too high at 400. Its activation energy was 54% (0.44 eV) over the slope through those four, which misses the bar of 25%, and the other methods' were 46 to 68% over. The search was widened after the first comparison, in which HSE06 had a factor of 14 and 61%. The four are from one study, by way of a later paper's figure, of films rich in H whose ratio we took to be 1:1:1, and don't lie on one line: deuterium's slope up to 200 °C is 0.89 eV, and H's from 300 °C is 1.29. In crystalline ZnO, where we set no bar as measured slopes disagree, HSE06's diffusivity at 300 °C was about 85 times two measured ones, which traps may lower. Models of films' anneals and transistors' drift that were built on like calculations have missed their tests against measurements.", "cell": {"atoms": "In32 Ga16 Zn24 O96", "side_Å": 12.91, "film's_density_g/cm³": 6.04}, "site": "cell 5, site 151, an O that was chosen at random, apart from its cell's others", "charges": [{"charge": "+1", "start": {"hydrogen_is": "a hydroxyl", "hydrogen": [{"nearest_O_Å": 0.976, "next_O_Å": 2.22, "between_those_O_Å": 2.96, "nearest_O's_metals": "In at 2.13 Å (5 O), Zn at 2.16 Å (4 O), In at 2.22 Å (5 O)", "Bader_charge_e": 0.62}]}, "search": "18 relaxations at neighbouring places, 12 NEBs and 15 saddles", "hops": [{"hop": "the proton moves to another O", "saddles_on_the_way": 1, "H_moves_Å": [1.2], "film's_change": {"furthest_move": "Zn by 0.30 Å"}, "saddle": {"its_unstable_mode_moves_most": "H", "hydrogen": [{"nearest_O_Å": 1.239, "next_O_Å": 1.26, "between_those_O_Å": 2.48, "nearest_O's_metals": "Ga at 1.93 Å (4 O), In at 2.26 Å (6 O), Zn at 2.29 Å (5 O)", "Bader_charge_e": 0.62}], "atoms_within_3.5_Å_of_the_moving_H_xyz": "H 0.00 0.00 0.00; O -0.65 -0.89 0.57; O 0.33 1.05 -0.61; In -1.57 1.13 -1.48; Ga -1.90 -1.88 -0.51; In -1.62 0.34 2.19; O 2.65 -0.65 -0.91; O -2.29 1.70 0.49; In 1.37 1.11 -2.55; Zn 0.38 -2.21 2.14; O -0.40 0.09 -3.11; Zn 1.06 3.03 -0.38; O -2.95 -0.49 -1.34; O -0.44 2.16 2.49", "imaginary_wavenumber_cm⁻¹": 1160}, "end": {"hydrogen_is": "a hydroxyl", "hydrogen": [{"nearest_O_Å": 0.984, "next_O_Å": 2.04, "between_those_O_Å": 2.91, "nearest_O's_metals": "Ga at 1.96 Å (4 O), In at 2.34 Å (6 O), Zn at 2.37 Å (5 O)", "Bader_charge_e": 0.61}]}, "end_over_the_start_eV": {"r²SCAN": 0.15, "HSE06": 0.15, "DD-PBE0": 0.15, "HISS": 0.15, "HSE06, relaxed": 0.15}, "barrier_eV": {"r²SCAN": 0.42, "HSE06": 0.45, "DD-PBE0": 0.46, "HISS": 0.56, "HSE06, relaxed": 0.45}, "barrier's_range_across_methods": {"eV": 0.15, "percent_of_their_mean": 31}, "zero-point_change_eV": -0.13, "rates": {"100 °C": {"prefactor_THz": 720.0, "log10_of_the_rate_per_second": {"r²SCAN": 9.2, "HSE06": 8.8, "DD-PBE0": 8.6, "HISS": 7.3, "HSE06, relaxed": 8.8}, "range_in_decades": 2.0, "H's_rate_over_D's": 5.3}, "250 °C": {"prefactor_THz": 170.0, "log10_of_the_rate_per_second": {"r²SCAN": 10.2, "HSE06": 9.9, "DD-PBE0": 9.8, "HISS": 8.8, "HSE06, relaxed": 9.9}, "range_in_decades": 1.4, "H's_rate_over_D's": 3.3}, "400 °C": {"prefactor_THz": 79.0, "log10_of_the_rate_per_second": {"r²SCAN": 10.8, "HSE06": 10.6, "DD-PBE0": 10.4, "HISS": 9.7, "HSE06, relaxed": 10.5}, "range_in_decades": 1.1, "H's_rate_over_D's": 2.5}}}, {"hop": "the proton moves to another O", "saddles_on_the_way": 1, "H_moves_Å": [1.33], "film's_change": {"furthest_move": "O by 0.51 Å", "move_over_0.5_Å": "1 O", "bonds_broken": "2 In–O", "bonds_made": "3 In–O"}, "saddle": {"its_unstable_mode_moves_most": "H", "hydrogen": [{"nearest_O_Å": 1.217, "next_O_Å": 1.27, "between_those_O_Å": 2.45, "nearest_O's_metals": "In at 2.23 Å (5 O), In at 2.26 Å (6 O), In at 2.29 Å (6 O)", "Bader_charge_e": 0.62}], "atoms_within_3.5_Å_of_the_moving_H_xyz": "H 0.00 0.00 0.00; O 1.01 -0.67 -0.07; O -0.77 1.01 -0.12; In -0.01 1.27 -2.13; In 2.31 1.06 0.47; O -2.18 -1.22 1.43; O 1.36 2.46 -0.88; O -1.71 0.04 -2.49; Zn -0.25 3.02 0.21; In -2.79 0.94 -0.76; In 2.14 -1.22 -1.95; In 1.62 -2.72 0.74; O 1.86 1.13 2.55", "imaginary_wavenumber_cm⁻¹": 1137}, "end": {"hydrogen_is": "a hydroxyl", "hydrogen": [{"nearest_O_Å": 0.983, "next_O_Å": 2.06, "between_those_O_Å": 2.82, "nearest_O's_metals": "In at 2.28 Å (6 O), In at 2.30 Å (6 O), In at 2.31 Å (5 O)", "Bader_charge_e": 0.62}]}, "end_over_the_start_eV": {"r²SCAN": 0.28, "HSE06": 0.25, "DD-PBE0": 0.25, "HISS": 0.22, "HSE06, relaxed": 0.25}, "barrier_eV": {"r²SCAN": 0.51, "HSE06": 0.53, "DD-PBE0": 0.54, "HISS": 0.61, "HSE06, relaxed": 0.53}, "barrier's_range_across_methods": {"eV": 0.1, "percent_of_their_mean": 19}, "zero-point_change_eV": -0.12, "rates": {"100 °C": {"prefactor_THz": 940.0, "log10_of_the_rate_per_second": {"r²SCAN": 8.1, "HSE06": 7.8, "DD-PBE0": 7.6, "HISS": 6.8, "HSE06, relaxed": 7.8}, "range_in_decades": 1.4, "H's_rate_over_D's": 5.0}, "250 °C": {"prefactor_THz": 250.0, "log10_of_the_rate_per_second": {"r²SCAN": 9.5, "HSE06": 9.3, "DD-PBE0": 9.2, "HISS": 8.5, "HSE06, relaxed": 9.3}, "range_in_decades": 1.0, "H's_rate_over_D's": 3.2}, "400 °C": {"prefactor_THz": 130.0, "log10_of_the_rate_per_second": {"r²SCAN": 10.3, "HSE06": 10.1, "DD-PBE0": 10.0, "HISS": 9.5, "HSE06, relaxed": 10.1}, "range_in_decades": 0.8, "H's_rate_over_D's": 2.5}}}, {"hop": "the proton moves to another O", "saddles_on_the_way": 1, "H_moves_Å": [1.76], "film's_change": {"furthest_move": "O by 0.66 Å", "move_over_0.5_Å": "2 O", "bonds_broken": "2 In–O and 1 Ga–O", "bonds_made": "3 In–O"}, "saddle": {"its_unstable_mode_moves_most": "H", "hydrogen": [{"nearest_O_Å": 1.21, "next_O_Å": 1.27, "between_those_O_Å": 2.47, "nearest_O's_metals": "Zn at 2.06 Å (4 O), In at 2.09 Å (5 O), In at 2.24 Å (6 O)", "Bader_charge_e": 0.61}], "atoms_within_3.5_Å_of_the_moving_H_xyz": "H 0.00 0.00 0.00; O 0.15 -0.01 -1.20; O -0.25 0.23 1.22; Zn 1.08 1.82 -1.23; O -2.49 -0.03 -0.09; Zn 1.60 0.68 1.88; In -1.77 1.80 0.77; In -1.68 -0.65 -1.99; In -1.73 -1.40 1.58; O 1.85 2.12 0.50; O -0.96 -2.77 0.10; In 1.29 -0.57 -3.04; O 3.24 -0.45 1.22; O 2.62 0.88 -2.15", "imaginary_wavenumber_cm⁻¹": 995}, "end": {"hydrogen_is": "a hydroxyl", "hydrogen": [{"nearest_O_Å": 1.006, "next_O_Å": 1.7, "between_those_O_Å": 2.69, "nearest_O's_metals": "Zn at 2.06 Å (5 O), In at 2.27 Å (6 O), In at 2.31 Å (5 O)", "Bader_charge_e": 0.62}]}, "end_over_the_start_eV": {"r²SCAN": 0.51, "HSE06": 0.51, "DD-PBE0": 0.52, "HISS": 0.55, "HSE06, relaxed": 0.51}, "barrier_eV": {"r²SCAN": 0.7, "HSE06": 0.74, "DD-PBE0": 0.76, "HISS": 0.86, "HSE06, relaxed": 0.74}, "barrier's_range_across_methods": {"eV": 0.16, "percent_of_their_mean": 21}, "zero-point_change_eV": -0.14, "rates": {"100 °C": {"prefactor_THz": 2000.0, "log10_of_the_rate_per_second": {"r²SCAN": 5.9, "HSE06": 5.3, "DD-PBE0": 5.0, "HISS": 3.7, "HSE06, relaxed": 5.3}, "range_in_decades": 2.2, "H's_rate_over_D's": 3.6}, "250 °C": {"prefactor_THz": 600.0, "log10_of_the_rate_per_second": {"r²SCAN": 8.1, "HSE06": 7.6, "DD-PBE0": 7.4, "HISS": 6.5, "HSE06, relaxed": 7.6}, "range_in_decades": 1.6, "H's_rate_over_D's": 2.7}, "400 °C": {"prefactor_THz": 320.0, "log10_of_the_rate_per_second": {"r²SCAN": 9.3, "HSE06": 8.9, "DD-PBE0": 8.8, "HISS": 8.1, "HSE06, relaxed": 8.9}, "range_in_decades": 1.2, "H's_rate_over_D's": 2.2}}}]}, {"charge": "−1", "start": {"hydrogen_is": "H on metal", "hydrogen": [{"nearest_O_Å": 2.351, "its_metals": "In at 1.87 Å (5 O), In at 1.93 Å (5 O)", "Bader_charge_e": -0.45}]}, "search": "22 relaxations at neighbouring places, 12 NEBs and 21 saddles", "ionising": "It can give electrons to the conduction band, as it becomes a hydroxyl. In r²SCAN the lowest such way found has its top 1.14 eV over the start. That is only an upper bound, and has no rate, since the band lies well over its true edge at this k-point.", "hops": [{"hop": "H moves among the metals", "saddles_on_the_way": 1, "H_moves_Å": [2.43], "film's_change": {"furthest_move": "O by 1.05 Å", "move_over_0.5_Å": "4 O and 1 In", "bonds_broken": "2 In–O and 1 Zn–O", "bonds_made": "1 In–O, 1 Ga–O and 1 Zn–O"}, "saddle": {"its_unstable_mode_moves_most": "H", "hydrogen": [{"nearest_O_Å": 2.337, "its_metals": "In at 2.09 Å (5 O), In at 2.13 Å (5 O), In at 2.42 Å (5 O)", "Bader_charge_e": -0.49}], "atoms_within_3.5_Å_of_the_moving_H_xyz": "H 0.00 0.00 0.00; In 0.13 0.25 2.07; In 0.30 -2.03 -0.57; O -0.47 -1.75 1.48; O -1.14 1.88 1.01; In -1.99 1.17 -0.73; Zn 0.68 2.36 0.01; O 1.96 1.28 -0.95; O -0.10 -0.88 -2.37; Ga 1.23 0.47 -2.42; O 2.23 -1.68 -0.01; Zn 3.02 0.10 0.15; O -3.03 -0.37 0.38; O -0.53 2.53 -1.66; O 1.20 2.10 2.01", "imaginary_wavenumber_cm⁻¹": 208}, "end": {"hydrogen_is": "H on metal", "hydrogen": [{"nearest_O_Å": 2.285, "its_metals": "In at 1.75 Å (5 O), Zn at 1.84 Å (4 O)", "Bader_charge_e": -0.41}]}, "end_over_the_start_eV": {"r²SCAN": 0.23, "HSE06": 0.24, "DD-PBE0": 0.25, "HISS": 0.32, "HSE06, relaxed": 0.24}, "barrier_eV": {"r²SCAN": 0.58, "HSE06": 0.6, "DD-PBE0": 0.61, "HISS": 0.71, "HSE06, relaxed": 0.61}, "barrier's_range_across_methods": {"eV": 0.13, "percent_of_their_mean": 20}, "zero-point_change_eV": -0.06, "rates": {"100 °C": {"prefactor_THz": 18.0, "log10_of_the_rate_per_second": {"r²SCAN": 5.4, "HSE06": 5.1, "DD-PBE0": 5.0, "HISS": 3.6, "HSE06, relaxed": 5.0}, "range_in_decades": 1.7, "H's_rate_over_D's": 1.5}, "250 °C": {"prefactor_THz": 13.0, "log10_of_the_rate_per_second": {"r²SCAN": 7.5, "HSE06": 7.3, "DD-PBE0": 7.2, "HISS": 6.2, "HSE06, relaxed": 7.2}, "range_in_decades": 1.2, "H's_rate_over_D's": 1.3}, "400 °C": {"prefactor_THz": 11.0, "log10_of_the_rate_per_second": {"r²SCAN": 8.7, "HSE06": 8.5, "DD-PBE0": 8.4, "HISS": 7.7, "HSE06, relaxed": 8.5}, "range_in_decades": 0.9, "H's_rate_over_D's": 1.2}}}, {"hop": "H moves among the metals", "saddles_on_the_way": 1, "H_moves_Å": [4.22], "film's_change": {"furthest_move": "O by 1.24 Å", "move_over_0.5_Å": "2 O and 1 Zn", "bonds_broken": "1 In–O and 1 Zn–O", "bonds_made": "2 Zn–O"}, "saddle": {"its_unstable_mode_moves_most": "H", "hydrogen": [{"nearest_O_Å": 2.05, "its_metals": "In at 1.69 Å (4 O), Ga at 2.03 Å (4 O), In at 2.19 Å (6 O)", "Bader_charge_e": -0.39}], "atoms_within_3.5_Å_of_the_moving_H_xyz": "H 0.00 0.00 0.00; In 0.52 1.46 0.68; Ga 0.72 -0.74 -1.75; O -0.32 -1.90 -0.70; In -1.80 -1.08 0.64; O -0.60 -0.08 2.16; O 0.17 1.02 -2.01; O 2.35 -0.58 -0.77; O -1.27 2.48 0.20; O -2.95 0.24 -0.73; In -1.81 1.86 -1.73; O 1.55 1.78 2.39; O 1.94 2.84 -0.24", "imaginary_wavenumber_cm⁻¹": 233}, "end": {"hydrogen_is": "H on metal", "hydrogen": [{"nearest_O_Å": 2.315, "its_metals": "In at 1.81 Å (5 O), In at 2.25 Å (5 O), In at 2.28 Å (6 O)", "Bader_charge_e": -0.45}]}, "end_over_the_start_eV": {"r²SCAN": 0.21, "HSE06": 0.2, "DD-PBE0": 0.2, "HISS": 0.2, "HSE06, relaxed": 0.2}, "barrier_eV": {"r²SCAN": 1.34, "HSE06": 1.34, "DD-PBE0": 1.35, "HISS": 1.42, "HSE06, relaxed": 1.33}, "barrier's_range_across_methods": {"eV": 0.08, "percent_of_their_mean": 6}, "zero-point_change_eV": 0.0, "rates": {"100 °C": {"prefactor_THz": 61.0, "log10_of_the_rate_per_second": {"r²SCAN": -4.3, "HSE06": -4.3, "DD-PBE0": -4.5, "HISS": -5.4, "HSE06, relaxed": -4.2}, "range_in_decades": 1.1, "H's_rate_over_D's": 1.0}, "250 °C": {"prefactor_THz": 73.0, "log10_of_the_rate_per_second": {"r²SCAN": 1.0, "HSE06": 1.0, "DD-PBE0": 0.8, "HISS": 0.2, "HSE06, relaxed": 1.0}, "range_in_decades": 0.8, "H's_rate_over_D's": 1.0}, "400 °C": {"prefactor_THz": 81.0, "log10_of_the_rate_per_second": {"r²SCAN": 3.9, "HSE06": 3.9, "DD-PBE0": 3.8, "HISS": 3.3, "HSE06, relaxed": 3.9}, "range_in_decades": 0.6, "H's_rate_over_D's": 1.1}}}]}], "note_on_the_runs": "A run of rough relaxations has up to four, with the time of all and the steps of the longest.", "run_times": ["rough r²SCAN relaxations of a search, in our DFT code, 11 runs (169 atoms): 150 to 627 s each on 8 vCPUs (AMD EPYC).", "rough r²SCAN bands, with their saddles and descents, in our DFT code, 24 runs (169 atoms): 124 to 2,311 s each on 8 vCPUs (AMD EPYC).", "r²SCAN saddle search and single point, in our DFT code, 6 runs (169 atoms): 210 to 473 s each on 8 vCPUs (AMD EPYC).", "single points in HSE06, DD-PBE0, HISS, with the search for lower states, in our DFT code, 10 runs (169 atoms): 42 to 67 s each on one H200.", "HSE06 saddle search and single point, in our DFT code, 5 runs (169 atoms): 28 to 40 s each on one H200.", "r²SCAN relaxation and single point, in our DFT code, 5 runs (169 atoms): 191 to 301 s each on 8 vCPUs (AMD EPYC).", "HSE06 relaxation and single point, in our DFT code, 5 runs (169 atoms): 22 to 33 s each on one H200.", "the whole cell's rough r²SCAN force constants, by finite differences, in our DFT code, 7 runs (169 atoms): 167 to 195 s each on one H200."]}